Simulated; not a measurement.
{"formula": "Zr2VTe4", "space_group": "C2/m", "property": "altermagnetism and spin splitting", "method": {"name": "r²SCAN+rVV10", "program": "dft", "known_error": "Its classing of a given order agreed with a second analysis for all 137 antiferromagnets in our tests, so it is as sure as the calculated order and structure."}, "notes": ["The values leave out spin–orbit coupling.", "The remaining notes are on the crystal's structure and ground state.", "r²SCAN+rVV10 can give a metal moments that are too large, or that the real one lacks, and can choose the wrong order."], "caution": "The crystal's structure or ground state is in some doubt; see the notes after the results.", "structure": {"cell": {"a": 14.985, "b": 3.921, "c": 6.991, "beta": 117.07}, "sites": [["Zr", "4i", 0.2513, 0, 0.2832], ["V", "2a", 0, 0, 0], ["Te", "4i", 0.1064, 0, 0.4444], ["Te", "4i", 0.3759, 0, 0.0442]], "relaxed_in": "r²SCAN+rVV10", "starting_structure": "a calculated one from the Alexandria database"}, "values": {"is_altermagnet": false, "largest_spin_moment_within_a_sphere_μB": 2.31}, "ground_state": {"method": "r²SCAN+rVV10", "program": "dft", "energy_above_hull_meV_per_atom": 0, "magnetic_order": "antiferromagnetic"}, "notes_on_the_results": {"notes": ["In the calculated order, spins are opposed in all of the V–V pairs at 3.92 Å. The real crystal's pattern can be another.", "It isn't an altermagnet, since a translation takes one spin's atoms to the other's, which makes the two spins' bands the same at every k-point. None of the orders that were searched is one.", "The remaining notes are on the crystal's structure and ground state.", "In its magnetic order, a distortion shifts atoms by up to 0.02 Å, which is averaged out in the structure that is given."]}}